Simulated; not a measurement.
{"formula": "Ca2Au2AsP", "space_group": "P-6m2", "property": "Bader charges", "method": {"name": "r²SCAN, with Bader's analysis of the density", "program": "our DFT code", "known_error": "In our tests on over 100 crystals, our DFT code's and VASP's mean charges of an element differed by 0.01 e in the median, and by about 0.3 e at most, in perchlorates, where our DFT code's match a calculation with all the electrons."}, "notes": ["Sites are numbered by element in the order of the structure's list, and are given only where an element's atoms differ by 0.05 e or more.", "A Bader charge is not an oxidation state: in a salt it's usually smaller, and in an alloy it also counts how the atoms share the space.", "Our own script averages the atoms' charges, and gives any maximum of the density on a bond between two like atoms of a non-metal or metalloid to those atoms.", "Electrons between the atoms, as in an electride, count as an atom's unless the density has a maximum there.", "The values leave out spin–orbit coupling."], "values": {"mean_charges_e": {"Ca": 1.48, "Au": -0.71, "As": -0.71, "P": -0.85}, "charges_of_unlike_sites_e": {"Au1": -0.66, "Au2": -0.75}, "mean_basin_volumes_Å3": {"Ca": 13.6, "Au": 26.3, "As": 25.3, "P": 24.5}}, "structure": {"cell": {"a": 4.342, "c": 7.943}, "sites": [["Ca", "2g", 0, 0, 0.2454], ["Au", "1c", "1/3", "2/3", 0], ["Au", "1f", "2/3", "1/3", 0.5], ["As", "1d", "1/3", "2/3", 0.5], ["P", "1e", "2/3", "1/3", 0]], "relaxed_in": "r²SCAN", "starting_structure": "a calculated one from the Open Quantum Materials Database"}, "ground_state": {"method": "r²SCAN", "program": "our DFT code", "energy_above_hull_meV_per_atom": 9, "magnetic_order": "none"}, "run_times": {"this_property": ["Our DFT code, r²SCAN single point with Bader charges (6 atoms, 1,008 k-points): 21 s on 4 vCPUs (AMD EPYC)."]}}